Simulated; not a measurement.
{"formula": "ZrCl", "space_group": "P-3m1", "property": "a calculation that gave no result", "of": {"calculation": "magnetocrystalline anisotropy", "settings": {"functional": "r2SCAN", "self-consistent": false}}, "method": {"name": "magnetocrystalline anisotropy, for the crystal as relaxed in r²SCAN+rVV10", "program": "dft"}, "notes": ["The remaining notes are on the crystal's structure and ground state.", "Without a U, r²SCAN+rVV10 can turn an insulating oxide or halide with moments into a metal.", "r²SCAN+rVV10 can give a metal moments that are too large, or that the real one lacks, and can choose the wrong order."], "caution": "The crystal's structure or ground state is in some doubt; see the notes after the results.", "structure": {"cell": {"a": 3.334, "c": 9.194}, "sites": [["Zr", "2d", "1/3", "2/3", 0.1363], ["Cl", "2d", "1/3", "2/3", 0.6683]], "relaxed_in": "r²SCAN+rVV10", "starting_structure": "a calculated one from the Materials Project"}, "ground_state": {"method": "r²SCAN+rVV10", "program": "dft", "energy_above_hull_meV_per_atom": 74, "magnetic_order": "ferromagnetic", "kind_of_order_is_decided_in_this_method": false}, "notes_on_the_results": {"notes": ["The anisotropy is not settled, since the spins' response to spin–orbit coupling could not be solved.", "The remaining notes are on the crystal's structure and ground state.", "The crystal lies 74 meV per atom above another structure of this formula, one from the Materials Project in space group R-3m.", "The magnetic order is undecided, since the lowest states are too close to rank with confidence."]}, "run_times": {"this_calculation": ["r²SCAN single point with force-theorem magnetic anisotropy, stopped by an error (4 atoms, 484 k-points, spin-polarised): 11 s on 16 vCPUs (AMD EPYC)."]}}